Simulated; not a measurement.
{"property": "XPS core-level shifts at a defect", "host": "bulk 2H-MoS₂", "formula": "MoS2", "space_group": "P6_3/mmc", "defect": "F on a site of S next to Re on a site of Mo", "symbol": "F_S–Re_Mo(0)", "charge": 0, "series": ["Core-level shifts of F in bulk 2H-MoS₂", "Core-level shifts of Re in bulk 2H-MoS₂", "Core-level shifts of the host's atoms around a guest on a site of S next to Re on a site of Mo in bulk 2H-MoS₂"], "method": "Every value is calculated by DFT, and not measured, in the plane-wave PAW program VASP 6.6.1. The cell has 120 sites, on the measured lattice (Physical Review B 65, 0921051, 2002), with one mean-value k-point, a cutoff of 410 eV and the PAW files F, Mo_sv, Re_pv and S_GW. The start is the lowest state of this charge in an earlier search of many sites, shapes and spins, in r²SCAN and HSE06. Its relaxation is in the meta-GGA r²SCAN, as a closed shell. That state's bonds, charges and core levels are used to choose at most three atoms, within 5.5 Å of the defect. On that structure, r²SCAN, the screened hybrid HSE06 and the GGA PBEsol give each one's binding energy as the difference of two total energies (ΔSCF), without and with a whole core hole. Its electron leaves the cell, the valence electrons relax, and the atoms and the other core electrons are held. The hole has no spin, and there is no spin–orbit coupling. Such an energy holds a constant of the PAW file, so only its shift is given, from a reference in the same supercell. Our own code aligns each cell with the perfect one by its far atoms' core levels, and takes out the potential of a charged defect's images, as Kumagai and Oba's point charges (Phys. Rev. B 89, 195205) in the crystal's calculated static permittivity. Bader charges are from critic2, with the smooth valence density summed in the whole density's basins, so they can differ from all-electron ones. The warm-ups start from neutral atoms' density, which in a charged cell draws a harmless warning from VASP's mixer (BRMIX).", "definitions": "A positive shift is to a higher binding energy. It's that between two peaks of one sample, with one Fermi level, in the limit of few defects. A defect that moves the Fermi level also moves all the peaks together, which isn't counted. A charged defect's own potential is counted, with no screening by free carriers or by a nearby defect of the other sign. The initial-state part is from the Kohn–Sham core level in the ground state, and the screening part is the rest, which is negative where the electrons screen the hole better than at the reference. The final state is the one that an SCF with a closed shell reached, and there are no satellites, widths or intensities. Few atoms lie beside a dilute defect, so a shift doesn't show that its peak could be seen. A small v is a vacancy.", "lab_check": "This method missed its lab check, whose mark was a mean miss of 25%. On 36 shifts of a host's atom with one or two known bonds changed, r²SCAN's mean miss was 0.63 eV, or 56% of the measured shifts' mean size (59% in HSE06 and 52% in PBEsol). Of the 34 that were measured at 0.3 eV or more, it gave 33 the right sign and 1 almost no shift, but it gave the smaller shift of Si–H in silicon the wrong sign. All are lines of O, C, Si, Ge or As, so no metal's line was checked, and none was measured at a lone defect in a bulk crystal. They are of the same bond at a surface, at an interface or in a film, where its strain, screening and charge differ. Our shift was too large in 13 of the 14 where our defect was charged (mostly O–H), and too small in 15 of the 22 where it was neutral. On 6 shifts between two forms of a guest, mostly in heavily doped or implanted samples, r²SCAN's mean miss was 2.55 eV (89%), with every sign right. Most of that miss is from two shifts in SiO₂ between forms of opposite charge, which it made about 2.5 times too large.", "known_error": "In our tests in r²SCAN, a cell about twice as large moved 35 shifts at 16 charged defects by a mean 0.02 eV (1.5% of their mean size) and at most 0.08, and 12 shifts at 6 neutral ones by a mean 0.04 eV (6%) and at most 0.15, at a deep defect in silicon. A cutoff of 600 eV with harder PAW files for the light elements moved 20 shifts by a mean 0.01 eV (0.7%). Like atoms' core levels in the perfect cells differ by up to 0.04 eV, and mostly by under 0.01, so a shift of under 0.1 eV means little. Searching 61 defects again, with three times the random moves, found a lower state at 7 of their 183 stable charges (4%).", "notes": ["Re's PAW file holds its 5s shell frozen. It wasn't tested, but in our tests on gas molecules such files made Hf's, Ta's and Pt's 4f shifts 20, 16 and 3% larger than all-electron ΔSCF's in PySCF.", "In our test on one pair of gas molecules, the frozen core of this PAW file for Mo made the Mo 3d shift 7% larger than all-electron ΔSCF's in PySCF."], "lines": [{"line": "F 1s", "atom": "F1", "which": "the defect's own F", "neighbours_in_r²SCAN": "2 Mo at 2.14 Å", "Bader_charge_in_r²SCAN_e": -0.71, "against": "the line of F_S(-1) in the same crystal", "shift_eV": {"r²SCAN": 0.58, "PBEsol": 0.57}, "no_value": {"HSE06": "With the core hole, the electrons didn't pass our tests of convergence."}, "agreement_between_methods": "The two methods agree on the sign. They span 0.01 eV, or 2% of their mean size.", "parts_in_r²SCAN_eV": {"initial_state": 0.46, "screening": 0.12}, "alignment_and_images_included_in_r²SCAN_eV": 0.2, "reference_sites_in_r²SCAN": [{"neighbours": "2 Mo at 2.16 Å and 2 S at 2.80 Å", "Bader_charge_e": -0.73}]}, {"line": "Re 4f", "atom": "Re2", "which": "the defect's own Re", "neighbours_in_r²SCAN": "5 S at 2.31 to 2.37 Å and 1 F at 2.94 Å", "Bader_charge_in_r²SCAN_e": 0.86, "against": "the line of Re_Mo(+1) in the same crystal", "shift_eV": {"r²SCAN": -1.49, "PBEsol": -1.42}, "no_value": {"HSE06": "With the core hole, the electrons didn't pass our tests of convergence."}, "agreement_between_methods": "The two methods agree on the sign. They span 0.07 eV, or 5% of their mean size.", "parts_in_r²SCAN_eV": {"initial_state": -1.49, "screening": 0.0}, "alignment_and_images_included_in_r²SCAN_eV": -0.33, "reference_sites_in_r²SCAN": [{"neighbours": "6 S at 2.38 Å", "Bader_charge_e": 0.96}]}, {"line": "Mo 3d", "atom": "Mo4", "which": "the Mo whose bonds the defect changes most, or one of several such, which is on or near a site of its own, 2.1 Å from the nearest part of the defect", "neighbours_in_r²SCAN": "1 F at 2.14 Å and 5 S at 2.39 to 2.41 Å", "Bader_charge_in_r²SCAN_e": 1.37, "against": "the line of Mo in the perfect crystal", "shift_eV": {"r²SCAN": 0.21, "PBEsol": 0.21}, "no_value": {"HSE06": "With the core hole, the electrons didn't pass our tests of convergence."}, "agreement_between_methods": "The two methods agree on the sign. They span 0.00 eV, or 0% of their mean size.", "parts_in_r²SCAN_eV": {"initial_state": 0.28, "screening": -0.07}, "alignment_and_images_included_in_r²SCAN_eV": -0.11, "reference_sites_in_r²SCAN": [{"neighbours": "6 S at 2.40 Å", "Bader_charge_e": 1.26}]}], "structure_in_r²SCAN": {"shape": "One F lies 0.46 Å from a 3-fold site of S, with 2 Mo at 2.14 Å. One Re lies on a 6-fold site of Mo, with 5 S at 2.31 to 2.37 Å and 1 F at 2.94 Å. Those two atoms are 2.94 Å apart.", "largest_force_eV_per_Å": 0.04, "triplet_above_the_closed_shell_at_this_structure_and_k_point_eV": 0.7, "nearest_and_most_shifted_atoms": {"columns": "atom, x, y and z (Å from the defect's middle), Bader charge (e), and initial-state shift (eV; F 1s, Mo 3d, Re 4f and S 2p) from its own site in the perfect crystal, or for one of the defect's own atoms from its reference", "rows": ["F1 0.000 1.205 -0.844 -0.71 +0.46", "Re2 0.000 -1.205 0.844 +0.86 -1.49", "Mo3 1.537 1.664 0.573 +1.37 +0.28", "Mo4 -1.537 1.664 0.573 +1.37 +0.28", "S5 0.000 0.712 2.137 -0.62 +0.17", "S6 -1.643 -2.033 2.265 -0.58 +0.08", "S7 1.643 -2.034 2.265 -0.57 +0.08", "S8 -1.499 -1.942 -0.842 -0.60 +0.10", "S9 1.500 -1.942 -0.842 -0.60 +0.10", "S10 1.585 3.510 -0.939 -0.60 +0.03", "S11 -1.584 3.510 -0.941 -0.60 +0.03", "Mo12 -1.593 -3.833 0.676 +1.26 -0.05", "Mo13 1.594 -3.833 0.675 +1.26 -0.05", "Mo14 -3.152 -1.081 0.640 +1.27 +0.01", "Mo15 3.153 -1.081 0.641 +1.27 +0.01", "S16 -3.123 0.726 -0.953 -0.64 -0.04", "S17 1.589 3.454 2.160 -0.62 +0.10", "S18 -1.591 3.455 2.159 -0.62 +0.10"]}, "references": {"F_S(-1)": "One F lies 0.46 Å from a 3-fold site of S, with 2 Mo at 2.16 Å and 2 S at 2.80 Å.", "Re_Mo(+1)": "One Re lies on a 6-fold site of Mo, with 6 S at 2.38 Å."}, "primitive_cell_Å": ["3.1690 0.0000 0.0000", "-1.5845 2.7444 0.0000", "0.0000 0.0000 12.3240"], "supercell_matrix": [[4, 0, 0], [0, -1, -1], [3, 5, 0]], "nearest_image_Å": 12.7}, "run_times": ["r²SCAN relaxation in VASP, with core levels and a triplet's single point, 3 runs (120 atoms): 680 to 820 s each on 16 vCPUs (AMD EPYC, Intel Xeon).", "r²SCAN relaxation of the perfect cell in VASP, with core levels (120 atoms): 295 s on 16 vCPUs (AMD EPYC).", "r²SCAN single point in VASP, and its Bader charges in critic2, 4 runs (120 atoms): 276 to 639 s each on 16 vCPUs (AMD EPYC).", "r²SCAN single points without a core hole and with each, in VASP, from a semilocal warm-up, 5 runs (120 atoms): 505 to 2,274 s each on 16 vCPUs (AMD EPYC, Intel Xeon).", "HSE06 single point with a core hole, in VASP, from a semilocal warm-up, 7 runs (120 atoms): 1,243 to 24,536 s each on 16 vCPUs (AMD EPYC, Intel Xeon).", "HSE06 single point without a core hole, in VASP, from a semilocal warm-up, 2 runs (120 atoms): 966 to 1,136 s each on 16 vCPUs (AMD EPYC, Intel Xeon).", "PBEsol single points without a core hole and with each, in VASP, from a semilocal warm-up, 5 runs (120 atoms): 191 to 1,880 s each on 16 vCPUs (AMD EPYC).", "PBEsol single point without a core hole, in VASP, from a semilocal warm-up (120 atoms): 118 s on 16 vCPUs (AMD EPYC)."]}